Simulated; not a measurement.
{"title": "Electromigration: the electrons' wind on dissolved W as it jumps into a vacancy of Au", "method": "Plane-wave PAW DFT, at 570 eV with a Fermi–Dirac smearing of 0.1 eV and no spin–orbit coupling, in a cell of 64 sites at the cold lattice. r²SCAN relaxed this named jump's ends, from shaken starts, and its path, by a nudged elastic band of five images, and searched its start and top for lower electronic states. Other routes through the crystal weren't searched here. On a spline through that band, and with no further relaxation, 27 images (half of them by symmetry) gave self-consistent Hamiltonians on 4×4×4 k-points, which the program projected on s, p and d orbitals on 2×2×2. The highest energy is that of a parabola through the top three. The wind is from our own script, and not from that program. It sets each Hamiltonian into the infinite crystal, solves for the scattered waves at the Fermi level (broadened by 0.06 eV) to all orders, fills them as a current would with one relaxation time for all, in both spins, and sums their work on the atom and its yielding neighbours. Between images it interpolates the Hamiltonians by a cubic, and takes more points of that wherever the force peaks. PBEsol and RPBE take the same path, scaled to each one's own volume of the crystal, and start from the same spin state. This is a jump in the bulk, whereas atoms in a thin line mostly move along its boundaries and faces.", "our tests": "From cells of 64 sites to ones of 108 or 125, r²SCAN's K changed by 1 to 11% for the own atoms of Al, Cu and Mo, by 9 µΩ·cm (over half of a value near zero) for Rh's, and by 40% for Ni in NiAl. From about 100 sites to twice as many, it changed by 7% for that jump and by 4% for one of Al in CuAl2. Twice as many images changed it by 2% or less for Mn in Cu and Nb in Al3Nb, by 3 and 12 µΩ·cm (17% and nearly all, of values near zero) for Ir in IrAl and Rh in RhSi, and by 6 to 48% for Co in Cu, Rh, Ir, W and Co2Si, whose electronic state seems to switch on the way. A band of 11 images changed it by at most 5% in five crooked jumps, and twice the broadening raised Mo's by 11%. On unrelaxed jumps in PBEsol, a rough second route through the program's own linear response gave the force at the top within about 15% in Cu and Al and 35% in Mo. The single relaxation time is untested, and matters most where electrons and holes nearly cancel.", "lab check": "This method missed its lab check. Against 14 firmly measured effective charges times resistivities, nearly all in noble or simple metals, the main method had the wrong sign in 1 (sodium, whose cold cell distorted), and erred by a factor of 1.7 on average, with a wrong sign counted as tenfold. Against 14 less certain ones it had the wrong sign in 4, and the factor was 3.3. In transition metals its sign was wrong in 3 of 4. Most measurements include the direct force, and laboratories differ severalfold. We found none for Ru, Mo, Rh, Ir, W or a compound.", "host": {"formula": "Au", "structure": "fcc", "space group": "Fm-3m (225)", "a, b and c in r²SCAN, Å": [4.124, 4.124, 4.124]}, "jump": {"sites": "from the Au site to another", "length, Å": 2.92, "in units of a, b and c": [0.0, 0.5, 0.5]}, "result": {"about": "K is the current's work over the whole jump, divided by the jump's length, the charge e and the current density. It's negative where the atom is pushed along the electrons' flow, towards the anode, and K over the metal's resistivity is the wind's part of this jump's effective charge Z*. The field's direct force isn't in it. An element's measured Z* combines all the jumps that carry it through the crystal, and a solute's also has the flow of vacancies around it.", "the wind's coefficient K, in µΩ·cm, for a current along the jump": {"r²SCAN": -522, "PBEsol": -734, "RPBE": -615}, "K with the Fermi level 0.05 eV lower and higher, in r²SCAN": [-529, -515], "direction": "As calculated, with the current along the jump, the wind pushes it along the electrons' flow in each method, and their range is 34% of their mean. This record's doubts may reach the sign too.", "the size of its mean force at 10 MA/cm², in r²SCAN, eV/µm": 0.52, "the highest energy over the start, with no current, eV": {"r²SCAN": 1.17, "PBEsol": 1.54, "RPBE": 1.15}, "rates": {"about": "The common logarithm of (kT/h) exp(−E/kT), per second, for this jump once the vacancy is there, with the highest energy as E. The prefactor is assumed, so it may be a power of ten or two off. In our tests, larger cells changed such barriers by up to 7%, or by up to about 2.5 powers of ten at 105 °C.", "105 °C": {"r²SCAN": -2.7, "PBEsol": -7.6, "RPBE": -2.4}, "400 °C": {"r²SCAN": 4.4, "PBEsol": 1.6, "RPBE": 4.5}}}, "along the path, in r²SCAN": {"the atom's progress along the jump at each image, Å": [-0.05, -0.03, 0.0, 0.05, 0.12, 0.22, 0.35, 0.49, 0.65, 0.81, 0.97, 1.13, 1.3, 1.46, 1.62, 1.79, 1.95, 2.11, 2.27, 2.43, 2.58, 2.7, 2.79, 2.86, 2.91, 2.94, 2.97], "energy at each image, eV": [0.0, 0.0, 0.03, 0.07, 0.13, 0.22, 0.36, 0.53, 0.71, 0.88, 1.01, 1.1, 1.15, 1.17, 1.15, 1.1, 1.01, 0.88, 0.71, 0.53, 0.36, 0.22, 0.13, 0.07, 0.03, 0.0, 0.0], "K in each stretch between images, µΩ·cm (none where the atom advances under 0.08 Å, though the work there counts in the whole)": [null, null, null, null, -589, -536, -488, -458, -440, -440, -455, -470, -472, -472, -470, -455, -440, -438, -455, -493, -551, -633, null, null, null, null], "its nearest atoms in r²SCAN, Å": {"at the start": ["1 Au at 2.78", "3 Au at 2.79", "1 Au at 2.80", "3 Au at 2.85", "1 Au at 2.86", "2 Au at 2.87"], "at the top": ["4 Au at 2.67", "1 Au at 2.86", "3 Au at 2.87"]}, "its moment at each image, μB": [1.7, 1.8, 1.8, 1.9, 1.9, 2.0, 2.1, 2.2, 2.2, 2.2, 2.2, 2.2, 2.2, 2.2, 2.2, 2.2, 2.2, 2.2, 2.2, 2.2, 2.1, 2.0, 1.9, 1.9, 1.8, 1.8, 1.7], "the whole defect's resistivity, µΩ·cm per at.%": {"by our script, with Ziman's formula, along the jump": {"at the start": 15.0, "at the middle image": 9.99}, "at the start, as a mean over directions": {"by that formula": 15.5, "by the program's own solver, in r²SCAN": 14.8}}}, "doubts": ["Some of these results are doubtful; see the notes after them."], "series": ["The electrons' wind on dissolved W in conductors for wiring", "The electrons' wind on atoms that jump 2.92 Å into a vacancy of Au"], "structures, in r²SCAN": {"crystal": {"primitive vectors, Å": [[0.0, 2.0622, 2.0622], [2.0622, 0.0, 2.0622], [2.0622, 2.0622, 0.0]], "atoms, Å": ["Au 0 0 0"], "supercell, in primitive vectors": [[4, 0, 0], [0, 4, 0], [0, 0, 4]]}, "the jump's two sites, Å": [[0.0, 0.0, 0.0], [0.0, 2.0622, 2.0622]], "the atom and its nearest at the start, from its first site": ["W -0.003 -0.038 -0.038", "Au -1.859 0.08 2.035", "Au -1.87 2.026 0.082", "Au 1.865 2.03 0.074", "Au 1.869 0.086 2.028", "Au 0.001 -2.02 -2.021", "Au 2.04 -2.028 -0.003", "Au -2.039 -2.04 0.004", "Au -2.043 -0.005 -2.035", "Au 2.038 0.002 -2.042", "Au -0.006 2.009 -2.046", "Au 0.004 -2.042 2.016", "Au -4.118 0.006 0.011", "Au 4.119 0.012 0.006", "Au -0.002 -4.172 0.002", "Au -0.002 0 -4.176", "Au -0.001 4.16 0.04", "Au 0.004 0.042 4.166"], "the atom and its nearest at the top, from its first site": ["W 0 1.031 1.031", "Au 2.258 2.039 0.021", "Au -2.258 0.023 2.042", "Au 2.258 0.017 2.04", "Au -2.258 2.045 0.022", "Au -0.007 -1.734 1.779", "Au 0.007 3.797 0.282", "Au -0.002 0.273 3.801", "Au 0.002 1.789 -1.739", "Au 2.104 2.095 4.082", "Au -2.103 2.099 4.081", "Au -2.104 4.08 2.099", "Au -2.104 -0.033 -2.019", "Au 2.103 -0.037 -2.019", "Au 2.105 -2.018 -0.037", "Au 2.108 4.083 2.1", "Au -2.109 -2.021 -0.038", "Au 0.001 4.059 4.06", "Au -0.001 -1.997 -1.998"]}, "notes_on_the_results": {"doubts": ["The band itself, on fewer k-points, had its top at 1.48 eV.", "The functionals differ widely here. A magnetic defect's scattering depends on how near each puts its spin-split levels to the Fermi level, so the first one's value is no surer than the others'.", "The search found moments, which the wind's runs have, but the path was relaxed without them.", "Even the cell's outer half moves by 0.07 Å (rms), so the strain fills the cell. "]}, "run_times": ["r²SCAN relaxation of the perfect crystal (1 atoms): 6 s on 8 vCPUs (AMD EPYC).", "r²SCAN relaxations and nudged elastic band in the DFT code (63 atoms): 2,606 s on 16 vCPUs (AMD EPYC).", "r²SCAN single points along a jump, with their models in local orbitals, in the DFT code (63 atoms): 10,019 s on 16 vCPUs (Intel Xeon).", "PBEsol stresses of the perfect crystal, for its volume, in the DFT code (1 atoms): 8 s on 8 vCPUs (AMD EPYC).", "PBEsol single points along a jump, with their models in local orbitals, in the DFT code (63 atoms): 5,911 s on 16 vCPUs (AMD EPYC).", "RPBE stresses of the perfect crystal, for its volume, in the DFT code (1 atoms): 7 s on 8 vCPUs (AMD EPYC).", "RPBE single points along a jump, with their models in local orbitals, in the DFT code (63 atoms): 2,714 s on 16 vCPUs (AMD EPYC).", "r²SCAN residual resistivity in the DFT code (63 atoms): 769 s on 16 vCPUs (Intel Xeon)."]}